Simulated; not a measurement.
{"formula": "Y(CN2)F", "space_group": "P2_1/m", "property": "Bader charges", "method": {"name": "r²SCAN, with Bader's analysis of the density", "program": "our DFT code", "known_error": "In our tests on over 100 crystals, our DFT code's and VASP's mean charges of an element differed by 0.01 e in the median, and by about 0.3 e at most, in perchlorates, where our DFT code's match a calculation with all the electrons."}, "notes": ["A Bader charge is not an oxidation state: in a salt it's usually smaller, and in an alloy it also counts how the atoms share the space.", "Our own script averages the atoms' charges, and gives any maximum of the density on a bond between two like atoms of a non-metal or metalloid to those atoms.", "The remaining notes are on the crystal's structure and ground state.", "The gap in r²SCAN is typically 20 to 30% too narrow, by our tests."], "structure": {"cell": {"a": 5.421, "b": 3.504, "c": 6.452, "beta": 97.38}, "sites": [["Y", "2e", 0.1443, 0.25, 0.2687], ["C", "2e", 0.3517, 0.25, 0.8318], ["N", "2e", 0.1381, 0.25, 0.8803], ["N", "2e", 0.5595, 0.25, 0.7831], ["F", "2e", 0.8346, 0.25, 0.4867]], "relaxed_in": "r²SCAN", "starting_structure": "a calculated one from the Alexandria database"}, "values": {"mean_charges_e": {"Y": 2.3, "C": 1.81, "N": -1.64, "F": -0.82}, "mean_basin_volumes_Å3": {"Y": 12.6, "C": 5.4, "N": 15.2, "F": 12.3}}, "ground_state": {"method": "r²SCAN", "program": "our DFT code", "energy_above_hull_meV_per_atom": 12, "magnetic_order": "none"}, "run_times": {"this_property": ["Our DFT code, r²SCAN single point with Bader charges (10 atoms, 294 k-points): 12 s on 4 vCPUs (AMD EPYC)."]}}